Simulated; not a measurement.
{"formula": "Sr2CaZn9", "space_group": "R-3m", "property": "plasma frequency and Fermi velocity", "method": {"name": "r²SCAN", "program": "The DFT code and BoltzTraP2 26.3.1", "known_error": "In our tests on 28 metals, its plasma frequencies missed the measured ones by 13% in the median and were mostly too high, most of all in the magnets Fe and FeSn, at 1.7 and 2.6 times the measured."}, "notes": ["BoltzTraP2 interpolated the bands from 663 irreducible k-points. The sums over the Fermi surface are at 300 K, without spin–orbit coupling. The plasma frequency is Drude's, unscreened. All electrons are taken to have one mean free path λ, which isn't calculated. Correlations that make electrons heavier are left out."], "values": {"plasma_frequency_eV": 4.82, "rms_fermi_velocity_1e5_m_per_s": 6.87, "resistivity_times_mean_free_path_1e-16_ohm_m2": 15.6, "lowest_plasma_frequency_eV": 4.44, "highest_plasma_frequency_eV": 5.0, "resistivity_times_mean_free_path_along_best_axis_1e-16_ohm_m2": 14.7, "resistivity_times_mean_free_path_along_worst_axis_1e-16_ohm_m2": 17.7}, "structure": {"cell": {"a": 5.584, "c": 26.195}, "sites": [["Sr", "6c", 0, 0, 0.1423], ["Ca", "3a", 0, 0, 0], ["Zn", "3b", 0, 0, 0.5], ["Zn", "6c", 0, 0, 0.3344], ["Zn", "18h", 0.1655, 0.8345, 0.2545]], "relaxed_in": "r²SCAN", "starting_structure": "a calculated one from the Alexandria database"}, "ground_state": {"method": "r²SCAN", "program": "dft", "energy_above_hull_meV_per_atom": 69, "magnetic_order": "none"}, "notes_on_the_results": {"notes": ["The plasma frequency is 5.00 eV in the ab plane and 4.44 along c, with a root mean square of 4.82. On their own k-mesh, these sums have 0.37 states per eV and atom at the Fermi level.", "The resistivity times λ is 14.7 × 10⁻¹⁶ Ω m² in the ab plane and 17.7 along c, with a harmonic mean of 15.6."]}, "run_times": {"this_property": ["r²SCAN single point with band energies (12 atoms, 196 k-points, bands at 42 k-points): 23 s on 4 vCPUs (AMD EPYC).", "r²SCAN single point with band energies, 6 runs (12 atoms, 196 k-points): from 12 s (bands at 98 k-points) to 33 s (bands at 320 k-points) on 16 vCPUs (AMD EPYC), summing to 2.3 min.", "BoltzTraP2, band interpolation and Boltzmann transport, 4 runs (12 atoms, 7 bands): from 8 s (42 irreducible k-points) to 13 s (663 irreducible k-points) on 4 vCPUs (AMD EPYC), summing to 41 s.", "Together these used 41 vCPU-minutes."]}}